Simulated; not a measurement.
{"formula": "Ba3CdPu2O9", "space_group": "P-3m1", "property": "band gap", "method": {"name": "HSE06, without phonons or spin–orbit coupling", "program": "dft", "known_error": "We have no test on such magnets, and in our tests on four magnetic dioxides of actinides HSE06 missed the measured gap by 0.3 eV on average."}, "notes": ["Spin–orbit coupling, which is left out, splits a partly filled f shell, and may change this gap markedly.", "The remaining notes are on the crystal's structure and ground state.", "A partly filled 5f shell has several states in r²SCAN, and a calculation can end in one that is up to 0.1 eV per atom above the lowest, with another gap and another ranking of the magnetic orders.", "r²SCAN puts the filled 5f levels of plutonium too high and the empty ones too low, so the real gap may be much wider than r²SCAN's, as it was by 1.5 to 2 eV in our tests of three dioxides.", "r²SCAN can choose the wrong magnetic order, or give one to a crystal that really has none."], "caution": "The crystal's structure or ground state is in some doubt; see the notes after the results.", "values": {"band_gap_eV": 3.03, "gap_type": "indirect, but nearly direct", "valence_top_at": "M", "conduction_bottom_at": "K", "least_direct_gap_eV": 3.06, "least_direct_gap_at": "M", "band_gap_with_spin_orbit_eV": null}, "structure": {"cell": {"a": 6.117, "c": 7.524}, "sites": [["Ba", "1a", 0, 0, 0], ["Ba", "2d", "1/3", "2/3", 0.3488], ["Cd", "1b", 0, 0, 0.5], ["Pu", "2d", "1/3", "2/3", 0.8317], ["O", "3e", 0.5, 0, 0], ["O", "6i", 0.1733, 0.8267, 0.6742]], "relaxed_in": "r²SCAN", "starting_structure": "a calculated one from the Alexandria database"}, "ground_state": {"method": "r²SCAN", "program": "dft", "energy_above_hull_meV_per_atom": 12, "band_gap_eV": 1.1, "band_gap_with_spin_orbit_eV": 1.05, "magnetic_order": "antiferromagnetic"}, "notes_on_the_results": {"notes": ["HSE06 with spin–orbit coupling isn't set up here for magnets. The change that the coupling makes in r²SCAN would leave a gap of 2.98 eV, but what it does to this partly filled shell there needn't hold in HSE06.", "The remaining notes are on the crystal's structure and ground state.", "The ground state's moments on plutonium are the spins alone, without the orbital moments that spin–orbit coupling brings. The real moments on plutonium, and their order, may be quite different, or they may vanish."]}, "run_times": {"this_property": ["HSE06 single point with band energies, 2 runs (15 atoms, 36 k-points, bands at 3 k-points, spin-polarised): 3.7 to 62 min each on 16 vCPUs (Intel Xeon).", "PBEsol+U single point, 2 runs (15 atoms, 18 k-points, spin-polarised): 10 to 29 s each on 4 vCPUs.", "PBEsol+U search for the lowest filling of the orbitals (15 atoms, 18 k-points, spin-polarised, light settings): 1.9 min on 4 vCPUs (AMD EPYC).", "Together these used 18 vCPU-hours."]}}